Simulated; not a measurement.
{"formula": "CaPdF4", "space_group": "P2_1/c", "property": "lattice thermal conductivity", "of": {"temperature_K": 300}, "method": {"name": "harmonic phonons by finite displacements in r²SCAN", "program": "Our DFT code for the forces and phonopy 4.13 for the interpolation, with our own scripts for the force constants and sums", "known_error": "In our tests of r²SCAN, 11 of 136 crystals with a measured structure had an imaginary mode, and in 7 crystals whose lowest mode was at 20i to 73i cm⁻¹, VASP's lay within 9 cm⁻¹ of it."}, "notes": ["The remaining notes are on the crystal's structure and ground state.", "r²SCAN can choose the wrong magnetic order, or give one to a crystal that really has none."], "caution": "Some of these results are doubtful; see the notes after them.", "structure": {"cell": {"a": 5.403, "b": 5.481, "c": 5.494, "beta": 92.23}, "sites": [["Ca", "2a", 0, 0, 0], ["Pd", "2d", 0.5, 0, 0.5], ["F", "4e", 0.1683, 0.1639, 0.3461], ["F", "4e", 0.3308, 0.6839, 0.3079]], "relaxed_in": "r²SCAN", "starting_structure": "a calculated one from the Alexandria database"}, "values": {"conductivity_W_per_m_K": null}, "ground_state": {"method": "r²SCAN", "program": "our DFT code", "energy_above_hull_meV_per_atom": 37, "magnetic_order": "antiferromagnetic"}, "notes_on_the_results": {"notes": ["No conductivity was calculated, since the Boltzmann equation needs every phonon to be real.", "There are imaginary modes at 3 of the 8 wavevectors that were calculated. The lowest calculated mode is 37i cm⁻¹ at Γ. It has 53% of its kinetic energy on F and 41% on Ca. So the crystal would distort at 0 K, unless zero-point motion prevents it. Heat can make such a structure stable, which harmonic phonons can't show.", "The remaining notes are on the crystal's structure and ground state.", "Another structure of this formula, one from the Materials Project in space group I4/mcm, lies 29 meV per atom below the crystal.", "Without a U, the gap in r²SCAN of a compound with moments on an open d shell can be several times too narrow."]}, "run_times": {"this_property": ["Our DFT code, r²SCAN single point, 92 runs (spin-polarised): from 8 s (12 atoms, 128 k-points) to 81 s (24 atoms, 64 k-points) on 16 vCPUs, summing to 47 min.", "Our DFT code, PBEsol+U single point (12 atoms, 54 k-points, spin-polarised): 13 s on 4 vCPUs (Intel Xeon).", "Our DFT code, PBEsol+U single point (12 atoms, 250 k-points, spin-polarised): 15 s on 16 vCPUs (Intel Xeon).", "Our DFT code, PBEsol+U relaxation (12 atoms, 54 k-points, spin-polarised, 4 steps): 6 s on 16 vCPUs (AMD EPYC).", "Our DFT code, PBEsol+U single point with band energies, 2 runs (12 atoms, 250 k-points, spin-polarised): 23 s (bands at 37 k-points) and 30 s (bands at 198 k-points) on 16 vCPUs (Intel Xeon).", "Our DFT code, PBEsol+U DFPT permittivity and Born charges with their ground state (12 atoms, 96 k-points, further k-points of its own for the field's response, spin-polarised): 47 s on 16 vCPUs (Intel Xeon).", "phonopy, phonon spectrum and thermal properties from given force constants (12 atoms): 9 s on 4 vCPUs (Intel Xeon).", "phonopy, phonon density of states from given force constants (12 atoms): 4 s on 4 vCPUs (Intel Xeon).", "Together these used 13 vCPU-hours."]}}